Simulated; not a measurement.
{"formula": "Mg2AuIn2", "space_group": "I4/mmm", "property": "optical response and colour of a metal", "method": {"name": "r²SCAN", "program": "dft", "known_error": "In our tests on 21 metals, its reflectance near 633 nm missed the measured one by 4 percentage points in the median, but by 19 to 28 in copper, TiN and AuAl₂, and in an earlier test by 38 in VN."}, "notes": ["The spectrum is that of independent particles, without local fields or spin–orbit coupling. The free electrons' damping isn't calculated, but taken as 0.1 eV. The transitions between bands are smeared by 0.1 eV, and their lifetimes, which would smooth peaks and dips, are left out.", "A reflectance is a flat surface's at normal incidence, and the colour is that of its mirror reflection in daylight. They and ε are means over polarisations. The film is free-standing and has that mean ε, and the sunlight is AM1.5G. The sphere is far smaller than the wavelength, and a value for a range is a mean over photon energy.", "r²SCAN puts the filled d bands of Au too high, so any transitions from them begin too low, in a true metal by some tenths of an eV.", "The lowest plasmon is taken as the first energy at which ε₁ rises through zero with an ε₂ under 2, or under 5 if that zero is sharp. The strongest peak of energy loss can lie far higher. Over 8 eV ε₁ often grazes zero, so the plasmon can be many eV wide, and another zero could have counted. Its energy hasn't been tested against measurement."], "values": {"unscreened_plasma_energy_of_free_electrons_eV": 8.53, "least_unscreened_plasma_energy_over_polarisations_eV": 7.96, "polarisation_of_plasmon_and_onset": "none, as they are those of the mean ε", "lowest_plasmon_eV": 10.41, "interband_onset_eV": null, "reflectance_percent": {"450 nm": 86, "550 nm": 88, "633 nm": 89, "650 nm": 89}, "permittivity_at_633_nm": {"ε1": -35, "ε2": 13}, "interband_ε2": {"0.5 eV": 98, "0.75 eV": 62, "1 eV": 44, "1.25 eV": 44, "1.5 eV": 35, "2 eV": 12, "3 eV": 4.4, "5 eV": 1.5}, "plasmonic_quality_−ε1/ε2_at_633_nm": 2.6, "colour_CIELAB": {"L*": 95, "a*": 1, "b*": 1, "C*": 1}, "sunlight_absorbed_by_an_opaque_piece_percent": 12, "daylight_through_a_10_nm_film_percent": 20, "width_of_hyperbolic_range_eV": 0.0, "absorption_of_a_small_sphere_in_water_um2_per_um3": {"400 to 700 nm": 5.7, "700 to 1350 nm": 1.4}, "mean_interband_ε2_from_800_to_2500_nm": 52}, "structure": {"cell": {"a": 3.182, "c": 21.308}, "sites": [["Mg", "4e", 0, 0, 0.4212], ["Au", "2a", 0, 0, 0], ["In", "4e", 0, 0, 0.1892]], "relaxed_in": "r²SCAN", "starting_structure": "a calculated one from the Alexandria database"}, "ground_state": {"method": "r²SCAN", "program": "dft", "energy_above_hull_meV_per_atom": 46, "magnetic_order": "none"}, "notes_on_the_results": {"notes": ["The free electrons' plasma energy is 8.53 eV (8.8 across c and 8.0 along c). With the transitions between bands, the lowest plasmon lies at 10.41 eV, where the mean ε₁ rises through zero and ε₂, with the free electrons' part, is 0.70.", "The mean ε₂ of the transitions between bands is already over 1 at 0.3 eV, the lowest energy that is looked at, so no onset is given. A clear window, in which it stays under 1 just above the plasmon, is looked for only where the plasmon lies under 5 eV.", "At 633 nm, depending on the polarisation, it reflects 90% across c and 86% along c, a contrast of 4 points.", "The absorption of a small sphere of it in water has no strong, clear peak between 0.5 and 5 eV, but rises to 292 μm² per μm³ by 5 eV. The sphere's plasmon needs ε₁ near −3.5 and a small ε₂."]}, "run_times": {"this_property": ["r²SCAN single point with independent-particle optics (5 atoms, 675 k-points, 66 bands, k·p interpolation between the k-points): 71 s on 4 vCPUs (Intel Xeon)."]}}